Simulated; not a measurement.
{"formula": "Sr2TeF2", "space_group": "I4/mmm", "property": "Seebeck coefficient against doping and temperature", "of": {"carriers": "holes"}, "method": {"name": "Boltzmann equation at a constant relaxation time, on HSE06's bands with spin–orbit coupling, as our own script fitted them to its levels and r²SCAN's", "program": "The DFT code and BoltzTraP2 26.3.1", "known_error": "In our only tests with gaps over 1 eV in r²SCAN, on three oxides and TiCoSb, whose gaps reach 2.2 eV, it fell short of all 14 measured coefficients, typically by a third."}, "notes": ["BoltzTraP2 interpolated the bands from 403 k-points that symmetry leaves distinct, and misses further points near the edges by about 1 meV.", "Each mass is that of one parabolic band with as many holes and the same conductivity or Seebeck coefficient.", "While one sign of carrier conducts, the coefficient depends on how the relaxation time changes with energy, and not on its length. The second set of values has scattering in proportion to the density of states, which in doped crystals missed measurements by more, nearly always falling short, and sometimes had the wrong sign.", "Doping only moves the Fermi level in the static crystal's bands, which is crude at 10²¹ per cm³. Phonon drag and polarons are left out, and whether the crystal can be so doped or so heated isn't calculated.", "The remaining notes are on the crystal's structure and ground state.", "The gap in r²SCAN is typically 20 to 30% too narrow, by our tests."], "caution": "Some of these results are doubtful; see the notes after them.", "values": {"net_doping_per_cm3": [1e+18, 1e+19, 1e+20, 1e+21], "seebeck_coefficient_microvolt_per_K": {"300 K": [670, 472, 274, 93], "600 K": [738, 539, 341, 148], "900 K": [771, 573, 374, 177]}, "seebeck_coefficient_with_scattering_by_density_of_states_microvolt_per_K": {"300 K": [650, 452, 255, 75], "600 K": [726, 528, 330, 148], "900 K": [776, 578, 380, 192]}, "seebeck_coefficient_by_axis_microvolt_per_K": {"a": {"300 K": [670, 472, 274, 93], "600 K": [738, 539, 341, 148], "900 K": [771, 573, 374, 177]}, "c": {"300 K": [665, 466, 268, 84], "600 K": [719, 520, 322, 122], "900 K": [745, 546, 347, 146]}}, "conductivity_over_relaxation_time_1e18_per_ohm_m_s": {"300 K": [0.046, 0.46, 4.6, 44], "600 K": [0.044, 0.44, 4.3, 42], "900 K": [0.042, 0.42, 4.2, 40]}, "conductivity_over_relaxation_time_by_axis_1e18_per_ohm_m_s": {"a": {"300 K": [0.069, 0.69, 6.8, 66], "600 K": [0.065, 0.65, 6.5, 63], "900 K": [0.062, 0.62, 6.2, 60]}, "c": {"300 K": [0.00013, 0.0013, 0.013, 0.12], "600 K": [0.00012, 0.0012, 0.012, 0.1], "900 K": [0.0001, 0.001, 0.0099, 0.088]}}, "fermi_level_below_the_valence_band_top_eV": {"300 K": [-0.15, -0.09, -0.02, 0.08], "600 K": [-0.34, -0.22, -0.09, 0.06], "900 K": [-0.54, -0.36, -0.18, 0.03]}, "conductivity_mass_in_electron_masses": {"300 K": [0.62, 0.62, 0.62, 0.64], "600 K": [0.65, 0.65, 0.65, 0.67], "900 K": [0.68, 0.68, 0.68, 0.7]}, "seebeck_mass_in_electron_masses": {"300 K": [3.9, 3.9, 3.8, 3.3], "600 K": [3.3, 3.3, 3.3, 3.0], "900 K": [2.9, 2.9, 2.8, 2.6]}, "highest_power_factor_over_relaxation_time_1e10_W_per_m_K2_s": {"300 K": 46, "600 K": 94, "900 K": 130}, "doping_at_that_power_factor_per_cm3": {"300 K": 4e+20, "600 K": 8e+20, "900 K": 1e+21}, "seebeck_coefficient_at_that_power_factor_microvolt_per_K": {"300 K": 160, "600 K": 167, "900 K": 177}, "gap_of_these_bands_eV": 3.09}, "structure": {"cell": {"a": 4.161, "c": 13.18}, "sites": [["Sr", "4e", 0, 0, 0.3534], ["Te", "2a", 0, 0, 0], ["F", "4d", 0, 0.5, 0.25]], "relaxed_in": "r²SCAN", "starting_structure": "a calculated one, made by putting other elements into a structure from the Materials Project or the Crystallography Open Database and relaxing it with the learned potential PET-OMat"}, "ground_state": {"method": "r²SCAN", "program": "dft", "energy_above_hull_meV_per_atom": 16, "magnetic_order": "none"}, "notes_on_the_results": {"notes": ["The bands are r²SCAN's, corrected by a fit to HSE06's own levels at 55 k-points. Near the edges the fit misses a point that is left out of it by about 4 meV, on average.", "The bands have a gap of 3.09 eV, against a gap of 2.79 eV in r²SCAN with spin–orbit coupling.", "Within 0.3 eV of their top, the valence bands have maxima at the zone-boundary point k = (0.5, 0, 0.5) (2 valleys) and at Γ (one valley, 0.02 eV lower). Here k is in the reciprocal axes of the conventional cell. Valleys with a barrier of under 15 meV between them count as one.", "The values without an axis are for grains of all orientations side by side. It can conduct under 5% as well along c as it does at best, so the coefficient there is of little use.", "The highest power factor is sought among the dopings of 10¹⁷ to 10²¹ per cm³ that give the coefficient the carriers' own sign, and leave the Fermi level within 0.5 eV of the gap. At 900 K it is still rising at one of those limits."]}, "run_times": {"this_property": ["r²SCAN+SOC single point with band energies, 3 runs (5 atoms, 72 k-points): from 11 s (bands at 12 k-points) to 28 s (bands at 48 k-points) on 4 vCPUs (Intel Xeon), summing to 53 s.", "r²SCAN+SOC single point with band energies, 2 runs (5 atoms, 72 k-points): 17 s (bands at 150 k-points) and 28 s (bands at 247 k-points) on 16 vCPUs (Intel Xeon).", "Gaussian-process model of a hybrid's correction to the bands, 3 runs: 1 to 2 s each on 4 vCPUs (AMD EPYC), summing to 4 s.", "HSE06+SOC single point with band energies, 2 runs (5 atoms, 75 k-points, light settings): 59 s (bands at 24 k-points) and 72 s (bands at 19 k-points) on 16 vCPUs (Intel Xeon).", "BoltzTraP2, band interpolation and Boltzmann transport (5 atoms, 5 bands, 403 irreducible k-points): 6 s on 4 vCPUs (AMD EPYC).", "BoltzTraP2, band interpolation and search for valleys (5 atoms, 5 bands, 403 irreducible k-points): 4 s on 4 vCPUs (AMD EPYC).", "Together these used 51 vCPU-minutes."]}}